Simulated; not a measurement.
{"property": "XPS core-level shifts at a defect", "host": "bulk 2H-WS₂", "formula": "WS2", "space_group": "P6_3/mmc", "defect": "N on a site of S next to a vacancy of S", "symbol": "N_S–v_S(+1)", "charge": 1, "series": ["Core-level shifts of N in bulk 2H-WS₂", "Core-level shifts of the host's atoms around a guest on a site of S next to a vacancy of S in bulk 2H-WS₂"], "method": "Every value is calculated by DFT, and not measured, in the plane-wave PAW program VASP 6.6.1. The cell has 120 sites, on the measured lattice (Schutte et al., Journal of Solid State Chemistry, 1987, doi:10.1016/0022-4596(87)90057-0), with one mean-value k-point, a cutoff of 410 eV and the PAW files N, S_GW and W_sv. The start is the lowest state of this charge in an earlier search of many sites, shapes and spins, in r²SCAN and HSE06. Its relaxation is in the meta-GGA r²SCAN, as a closed shell. That state's bonds, charges and core levels are used to choose at most three atoms, within 5.5 Å of the defect. On that structure, r²SCAN, the screened hybrid HSE06 and the GGA PBEsol give each one's binding energy as the difference of two total energies (ΔSCF), without and with a whole core hole. Its electron leaves the cell, the valence electrons relax, and the atoms and the other core electrons are held. The hole has no spin, and there is no spin–orbit coupling. Such an energy holds a constant of the PAW file, so only its shift is given, from a reference in the same supercell. Our own code aligns each cell with the perfect one by its far atoms' core levels, and takes out the potential of a charged defect's images, as Kumagai and Oba's point charges (Phys. Rev. B 89, 195205) in the crystal's calculated static permittivity. Bader charges are from critic2, with the smooth valence density summed in the whole density's basins, so they can differ from all-electron ones. The warm-ups start from neutral atoms' density, which in a charged cell draws a harmless warning from VASP's mixer (BRMIX).", "definitions": "A positive shift is to a higher binding energy. It's that between two peaks of one sample, with one Fermi level, in the limit of few defects. A defect that moves the Fermi level also moves all the peaks together, which isn't counted. A charged defect's own potential is counted, with no screening by free carriers or by a nearby defect of the other sign. The initial-state part is from the Kohn–Sham core level in the ground state, and the screening part is the rest, which is negative where the electrons screen the hole better than at the reference. The final state is the one that an SCF with a closed shell reached, and there are no satellites, widths or intensities. Few atoms lie beside a dilute defect, so a shift doesn't show that its peak could be seen. A small v is a vacancy.", "lab_check": "This method missed its lab check, whose mark was a mean miss of 25%. On 36 shifts of a host's atom with one or two known bonds changed, r²SCAN's mean miss was 0.63 eV, or 56% of the measured shifts' mean size (59% in HSE06 and 52% in PBEsol). Of the 34 that were measured at 0.3 eV or more, it gave 33 the right sign and 1 almost no shift, but it gave the smaller shift of Si–H in silicon the wrong sign. All are lines of O, C, Si, Ge or As, so no metal's line was checked, and none was measured at a lone defect in a bulk crystal. They are of the same bond at a surface, at an interface or in a film, where its strain, screening and charge differ. Our shift was too large in 13 of the 14 where our defect was charged (mostly O–H), and too small in 15 of the 22 where it was neutral. On 6 shifts between two forms of a guest, mostly in heavily doped or implanted samples, r²SCAN's mean miss was 2.55 eV (89%), with every sign right. Most of that miss is from two shifts in SiO₂ between forms of opposite charge, which it made about 2.5 times too large.", "known_error": "In our tests in r²SCAN, a cell about twice as large moved 35 shifts at 16 charged defects by a mean 0.02 eV (1.5% of their mean size) and at most 0.08, and 12 shifts at 6 neutral ones by a mean 0.04 eV (6%) and at most 0.15, at a deep defect in silicon. A cutoff of 600 eV with harder PAW files for the light elements moved 20 shifts by a mean 0.01 eV (0.7%). Like atoms' core levels in the perfect cells differ by up to 0.04 eV, and mostly by under 0.01, so a shift of under 0.1 eV means little. Searching 61 defects again, with three times the random moves, found a lower state at 7 of their 183 stable charges (4%).", "notes": ["In our tests on a few gas molecules, the frozen core of this PAW file for S made S 2p shifts about 6% larger than all-electron ΔSCF's in PySCF."], "lines": [{"line": "N 1s", "atom": "N1", "which": "the defect's own N", "neighbours_in_r²SCAN": "3 W at 1.94 Å", "Bader_charge_in_r²SCAN_e": -1.36, "against": "the line of N_S(-1) in the same crystal", "shift_eV": {"r²SCAN": 2.45, "HSE06": 2.65}, "no_value": {"PBEsol": "With the core hole, the far atoms feel about half of the usual charge or less, by a rough test of ours. So unless a filled defect level is only polarised, the valence band may have given the defect much of an electron, leaving a hole spread over the cell, whose energy this cell can't give."}, "agreement_between_methods": "The two methods agree on the sign. They span 0.20 eV, or 8% of their mean size.", "parts_in_r²SCAN_eV": {"initial_state": 2.37, "screening": 0.08}, "alignment_and_images_included_in_r²SCAN_eV": 0.49, "reference_sites_in_r²SCAN": [{"neighbours": "3 W at 2.03 Å", "Bader_charge_e": -1.23}]}, {"line": "W 4f", "atom": "W3", "which": "the W whose bonds the defect changes most, or one of several such, which is on or near a site of its own, 1.9 Å from the nearest part of the defect", "neighbours_in_r²SCAN": "1 N at 1.94 Å and 4 S at 2.37 to 2.38 Å", "Bader_charge_in_r²SCAN_e": 1.51, "against": "the line of W in the perfect crystal", "note": "With the hole the lowest empty level lies only 0.10 eV in r²SCAN and 0.07 eV in PBEsol above the highest filled one, at this k-point. So some charge may have fallen towards that hole, or another final state may lie close by, and this shift is less sure.", "shift_eV": {"r²SCAN": 0.61, "HSE06": 0.71, "PBEsol": 0.55}, "agreement_between_methods": "The three methods agree on the sign. They span 0.16 eV, or 26% of their mean size.", "parts_in_r²SCAN_eV": {"initial_state": 0.73, "screening": -0.12}, "alignment_and_images_included_in_r²SCAN_eV": 0.14, "reference_sites_in_r²SCAN": [{"neighbours": "6 S at 2.40 Å", "Bader_charge_e": 1.38}]}, {"line": "S 2p", "atom": "S12", "which": "of the S at and around the defect, the one with the largest initial-state shift, which is on or near a site of its own, 3.3 Å from the nearest part of the defect", "neighbours_in_r²SCAN": "3 W at 2.37 to 2.42 Å", "Bader_charge_in_r²SCAN_e": -0.66, "against": "the line of S in the perfect crystal", "shift_eV": {"r²SCAN": 0.54, "HSE06": 0.57, "PBEsol": 0.51}, "agreement_between_methods": "The three methods agree on the sign. They span 0.06 eV, or 11% of their mean size.", "parts_in_r²SCAN_eV": {"initial_state": 0.58, "screening": -0.04}, "alignment_and_images_included_in_r²SCAN_eV": 0.14, "reference_sites_in_r²SCAN": [{"neighbours": "3 W at 2.40 Å", "Bader_charge_e": -0.69}]}], "structure_in_r²SCAN": {"shape": "One N lies 0.92 Å from a 3-fold site of S, with 3 W at 1.94 Å. A 3-fold site of S is empty, 2.20 Å from the N.", "largest_force_eV_per_Å": 0.03, "triplet_above_the_closed_shell_at_this_structure_and_k_point_eV": 0.66, "nearest_and_most_shifted_atoms": {"columns": "atom, x, y and z (Å from the defect's middle), Bader charge (e), and initial-state shift (eV; N 1s, S 2p and W 4f) from its own site in the perfect crystal, or for one of the defect's own atoms from its reference", "rows": ["N1 0.003 -0.001 1.102 -1.36 +2.37", "W2 -1.588 -0.919 0.470 +1.50 +0.73", "W3 1.593 -0.920 0.464 +1.51 +0.73", "W4 0.002 1.836 0.462 +1.50 +0.72", "S5 -3.118 -0.007 -1.108 -0.69 +0.51", "S6 -1.553 2.707 -1.111 -0.69 +0.51", "S7 1.556 2.704 -1.113 -0.69 +0.51", "S8 -1.565 -2.701 -1.107 -0.69 +0.51", "S9 3.123 -0.008 -1.112 -0.69 +0.51", "S10 1.569 -2.702 -1.110 -0.69 +0.51", "S11 1.543 2.712 2.038 -0.66 +0.58", "S12 3.123 -0.024 2.039 -0.66 +0.58", "S13 -1.537 2.715 2.039 -0.66 +0.58", "S14 -3.118 -0.022 2.041 -0.66 +0.58", "S15 1.584 -2.693 2.040 -0.66 +0.58", "S16 -1.577 -2.693 2.042 -0.66 +0.58"]}, "references": {"N_S(-1)": "One N lies 0.53 Å from a 3-fold site of S, with 3 W at 2.03 Å."}, "primitive_cell_Å": ["3.1530 0.0000 0.0000", "-1.5765 2.7306 0.0000", "0.0000 0.0000 12.3230"], "supercell_matrix": [[0, -4, 0], [1, 0, 1], [-5, -3, 0]], "nearest_image_Å": 12.6}, "run_times": ["r²SCAN relaxation in VASP, with core levels and a triplet's single point, 2 runs (119 to 120 atoms): 822 to 993 s each on 16 vCPUs (AMD EPYC).", "r²SCAN relaxation of the perfect cell in VASP, with core levels (120 atoms): 314 s on 16 vCPUs (AMD EPYC).", "r²SCAN single point in VASP, and its Bader charges in critic2, 3 runs (119 to 120 atoms): 170 to 278 s each on 16 vCPUs (AMD EPYC).", "r²SCAN single points without a core hole and with each, in VASP, from a semilocal warm-up, 4 runs (119 to 120 atoms): 238 to 1,017 s each on 16 vCPUs (AMD EPYC, Intel Xeon).", "HSE06 single point without a core hole, in VASP, from a semilocal warm-up, 3 runs (119 to 120 atoms): 916 to 1,319 s each on 16 vCPUs (AMD EPYC, Intel Xeon).", "HSE06 single point with a core hole, in VASP, from a semilocal warm-up, 6 runs (119 to 120 atoms): 984 to 2,239 s each on 16 vCPUs (AMD EPYC, Intel Xeon).", "PBEsol single points without a core hole and with each, in VASP, from a semilocal warm-up, 4 runs (119 to 120 atoms): 229 to 308 s each on 16 vCPUs (AMD EPYC, Intel Xeon).", "PBEsol single point without a core hole, in VASP, from a semilocal warm-up (120 atoms): 103 s on 16 vCPUs (AMD EPYC)."]}